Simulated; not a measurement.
{"formula": "BaV2O5(SeO3)", "space_group": "Pnma", "property": "relaxed structure and ground state", "method": {"name": "PBE+U (U = 2.4 eV on V)", "program": "dft", "in_general": "The crystal is relaxed with density functional theory in a plane-wave PAW code, using PBE+U, with spin. That is PBE, a GGA functional, with Dudarev's U of 2.4 eV on V, 2.8 eV on Cr, 3.9 eV on Mn, 3.5 eV on Fe, 3.32 eV on Co, 6.2 eV on Ni, 4.38 eV on Mo and 6.2 eV on W. DFT starts from a learned potential's guess (PET-MAD or PET-OMat) where that lies near the starting structure, and from the starting structure too where the guess goes far. A few collinear magnetic orders are tried wherever a moment survives, and the relaxation keeps the starting symmetry unless such an order, or an order of the orbitals, lowers it. All this is at 0 K, for perfectly ordered crystals, without zero-point energy, spin–orbit coupling or long-range dispersion forces. Each U acts on the metal's d orbitals, made orthogonal to its neighbours' orbitals. The values are those that Wang et al. use (2021, Sci. Rep. 11, 15496), but we refitted V's, Cr's and Fe's to measured enthalpies, since theirs act on other orbitals and are too strong on these. With a U the d electrons can settle in several states. So where a magnetic ion's electrons have a choice of orbitals, or a magnet has little or no gap, the DFT code searches for the lowest state within the cell. Where its orbitals have less symmetry than the crystal, the atoms are free to follow.", "caveats": ["The reference energies of O₂, F₂, Cl₂ and each metal with a U, and most values of U, were fitted to measured formation enthalpies, which may have included this crystal's."]}, "values": {"volume_Å3_per_atom": 14.94, "density_g_per_cm3": 4.13, "formation_energy_eV_per_atom": -2.302, "band_gap_eV": 2.03, "least_direct_gap_eV": 2.05, "magnetic_order": "none"}, "structure": {"cell": {"a": 14.293, "b": 5.425, "c": 9.25}, "sites": [["Ba", "4c", 0.0789, 0.25, 0.2096], ["V", "4c", 0.2876, 0.25, 0.4497], ["V", "4c", 0.3361, 0.25, 0.0393], ["Se", "4c", 0.1049, 0.25, 0.7906], ["O", "4c", 0.2735, 0.25, 0.1934], ["O", "4c", 0.3047, 0.25, 0.6203], ["O", "4c", 0.4475, 0.25, 0.0838], ["O", "4c", 0.4892, 0.25, 0.7341], ["O", "8d", 0.1123, 0.0025, 0.9149], ["O", "8d", 0.1947, 0.0135, 0.4317]], "relaxed_in": "PBE+U (U = 2.4 eV on V)", "starting_structure": "a measured one from the Crystallography Open Database", "before_relaxation": {"space_group": "Pnma", "cell": {"a": 13.929, "b": 5.379, "c": 8.985}, "sites": [["Ba", "4c", 0.0768, 0.25, 0.1924], ["V", "4c", 0.2851, 0.25, 0.4332], ["V", "4c", 0.3419, 0.25, 0.0232], ["Se", "4c", 0.1009, 0.25, 0.779], ["O", "4c", 0.2772, 0.25, 0.18], ["O", "4c", 0.3011, 0.25, 0.6082], ["O", "4c", 0.4542, 0.25, 0.073], ["O", "4c", 0.4826, 0.25, 0.74], ["O", "8d", 0.1099, 0.0047, 0.9034], ["O", "8d", 0.1913, 0.0127, 0.4135]]}}, "measured": ["Measured at an unlisted temperature: a = 13.929 Å, b = 5.379 Å and c = 8.985 Å (Yeon et al., Inorganic Chemistry, 2011; COD 4327889). The relaxed volume is 6.5% larger. In the measured cell, the relaxed fractional coordinates put every atom within 0.17 Å of its measured place."], "notes_on_the_results": {"notes": ["Relaxed BaV₂O₅(SeO₃): space group Pnma, 48 atoms in the primitive cell, 14.94 Å³ per atom, 4.13 g/cm³", "Neighbours: Ba has 12 O at 2.68 to 3.29 Å. V1 has 6 O (1 at 1.60, 4 at 1.85 to 2.01 and 1 at 2.38 Å) [VO₆ octahedron, uneven bonds, angles 81 to 101°]. V2 has 4 O (1 at 1.65, 1 at 1.68 and 2 at 1.80 Å) [VO₄ tetrahedron, angles 105 to 112°]. Se has 3 O (1 at 1.67 and 2 at 1.77 Å) [SeO₃ trigonal pyramid]. O1 has 2 V at 1.68 and 2.38 Å (143° apart) and 1 Ba at 2.79 Å. O2 has 1 V at 1.60 Å and 2 Ba at 3.29 Å. O3 has 1 V at 1.65 Å and 1 Ba at 2.68 Å. O4 has 1 Se at 1.67 Å and 2 Ba at 2.89 Å. O5 has 1 Se at 1.77 Å, 1 V at 2.01 Å (Se–O–V 132°) and 2 Ba at 3.08 and 3.27 Å. O6 has 2 V at 1.80 and 1.85 Å (133° apart) and 1 Ba at 2.93 Å. The shortest V–V distance is 3.34 Å and Ba–V 3.72 Å.", "DFT ends in this structure both from the starting structure and from a learned potential's guess.", "Formation energy: −2.302 eV per atom, from bcc Ba (space group Im-3m), V's fitted energy, trigonal Se (space group P3_121) and O₂'s fitted energy.", "Magnetism: no moments survive from a start with parallel spins.", "Occupations of the d shells' natural orbitals, out of 1 for each spin, with U = 2.4 eV on V: V1, 0.40, 0.34, 0.32, 0.31, 0.22 in both spins; V2, 0.37, 0.35, 0.34, 0.29 × 2 in both spins.", "Band gap (PBE+U): 2.03 eV, indirect, from the zone-boundary point k = (0, 0.5, 0.5) to Γ. The least direct gap is 2.05 eV, at Γ. Here k is in the reciprocal axes of the conventional cell."]}, "run_times": {"this_calculation": ["The learned potential PET-OMat, first guess at the structure, which DFT may not use (48 atoms): 17 s on 4 vCPUs (AMD EPYC).", "PBE+U single point, 2 runs (48 atoms, 16 k-points, spin-polarised): 55 to 58 s each on 4 vCPUs (AMD EPYC).", "PBE+U single point (48 atoms, 60 k-points): 20 s on 16 vCPUs (AMD EPYC).", "PBE+U relaxation, 2 runs (48 atoms, 9 steps): 20 s (12 k-points) and 30 s (16 k-points) on 16 vCPUs.", "PBE+U single point with band energies, 2 runs (48 atoms, 60 k-points): 26 s (bands at 10 k-points) and 47 s (bands at 47 k-points) on 16 vCPUs.", "Together these used 47 vCPU-minutes."]}}